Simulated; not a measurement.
{"formula": "La2Cu", "space_group": "Cmcm", "property": "electric field gradients and quadrupole couplings", "method": {"name": "r²SCAN", "program": "dft", "known_error": "In our tests on 74 crystals, 83 quadrupole couplings of various elements lay typically 10% from the measured ones, and within 25% four times in five, though small ones can be far off."}, "notes": ["The gradients are for atoms at rest. Vzz is the tensor's principal value of largest size. A coupling is the size of eQVzz/h, for the isotope's tabulated quadrupole moment Q (Stone, IAEA, INDC(NDS)-0833, 2021). A site's number counts its element's sites in the structure's order."], "caution": "Some of these results are doubtful; see the notes after them.", "structure": {"cell": {"a": 3.719, "b": 17.085, "c": 5.38}, "sites": [["La", "4c", 0, 0.0708, 0.25], ["La", "4c", 0, 0.7835, 0.25], ["Cu", "4c", 0, 0.4241, 0.25]], "relaxed_in": "r²SCAN", "starting_structure": "a calculated one from the Alexandria database"}, "values": {"sites": {"La1": {"Vzz_1e21_V_per_m2": 0.48, "asymmetry": 0.66, "isotope": "139La", "quadrupole_coupling_size_MHz": 2.38, "highest_NQR_line_MHz": 0.486}, "La2": {"Vzz_1e21_V_per_m2": 15.5, "asymmetry": 0.8, "isotope": "139La", "quadrupole_coupling_size_MHz": 77.1, "highest_NQR_line_MHz": 15.4}, "Cu": {"Vzz_1e21_V_per_m2": -2.1, "asymmetry": 0.12, "Vzz_axis": "along c", "isotope": "63Cu", "quadrupole_coupling_size_MHz": 11.2, "highest_NQR_line_MHz": 5.6}}}, "ground_state": {"method": "r²SCAN", "program": "dft", "energy_above_hull_meV_per_atom": 71, "magnetic_order": "none"}, "notes_on_the_results": {"notes": ["By Löwdin's projections, Cu's d orbitals hold 9.70 electrons, and dxy + dx²−y² − (dxz + dyz)/2 − dz² is −0.01, with z along the axis of Vzz. These counts move charge from anions to cations, so they compare only between sites with like neighbours, and to about 0.03 electron. A positive imbalance makes Vzz more positive, but uneven p orbitals, which aren't counted, often outweigh it.", "At La1 and La2, a coarser mesh of k-points may change the gradient by up to a quarter, or by 0.04 × 10²¹ V/m² where it is small.", "The remaining notes are on the crystal's structure and ground state.", "The crystal lies 71 meV per atom above another structure of this formula, one built by analogy with a form of La₂Au, in space group Pnma."]}, "run_times": {"this_property": ["r²SCAN single point with electric field gradients, 2 runs (6 atoms): 13 s (1,120 k-points) and 18 s (2,496 k-points) on 16 vCPUs (AMD EPYC).", "r²SCAN single point (6 atoms, 560 k-points): 30 s on 4 vCPUs (AMD EPYC).", "Together these used 10 vCPU-minutes."]}}